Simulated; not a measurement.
{"material": "amorphous Zn₅₇In₂₉Mg₈Ga₆ oxide", "family": "amorphous oxide semiconductors", "design": {"base": "Zn", "second": "Ga", "second_percent": 6, "third": "In", "third_percent": 29, "fourth": "Mg", "fourth_percent": 8}, "nominal_atomic_percent": {"Ga": 2.76, "In": 13.33, "Mg": 3.68, "O": 54.02, "Zn": 26.21}, "method": "One cell of this glass, which learned potentials quenched from the melt and DFT then relaxed. One cell's values scatter about the glass's. Springs kept the hot anions from pairing. So fast a quench leaves more disorder than a real glass has, and the composition may really crystallise or unmix. VASP then calculated the cells in r²SCAN+rVV10 at one k-point, without spin. A cell counts as relaxed if no force is over 0.15 eV/Å. A learned potential proposes how the ions follow a strain or a field, and directions in which it slides are pinned. That can leave one cell's modulus a fifth too high. The moduli are Voigt's averages, an upper bound. Neighbours are counted within 1.32 times the cation's usual distance to its three nearest anions, and their means are over the cations. The mean bond length averages each kind of bond's median. The formation energy is from the elements' crystals and molecules, whose runs had their own cutoff and k-meshes, with no correction. The electrons' responses are plain r²SCAN's. ε∞ is from our DFT code, by perturbation theory on a 3×3×3 mesh, with the cells as VASP had relaxed them. The ions' part of κ is VASP's, with Born charges from a finite field at one k-point. The spectrum is VASP's, of independent electrons on a 3×3×3 mesh, with the empty bands raised by HSE06's shift. Tauc's line is fitted where α is 30,000 to 200,000 per cm, and no gap is given where it ends well below the cells' lowest transitions. The index is at 633 nm, from our DFT code's ε∞, with that spectrum's dispersion.", "check_against_measurements": {"summary": "Against measurements on dense films and bulk glasses of oxides and oxynitrides, this method's mean error, and its root-mean-square error in a change, were: density 1% low and 5% (45 cases); Young's modulus 18% low and 21% (29 cases); index 1% high and 3% (34 cases); dielectric constant κ 3% low and 37% (76 cases); Tauc gap 13% low and 23% (31 cases, and 1 with no value). Over amorphous materials of all sorts, they were 1% high and 2% for 50 bond lengths, and 1% high and 13% for 53 coordination numbers. No formation energy or thermal conductivity was compared. Those cases had ε∞ from VASP's finite field at one k-point, so the index and κ with our DFT code's ε∞ haven't been compared with measurements.", "properties": {"density": {"bar": "met", "least_change_taken_as_resolved": "12%"}, "Young's modulus": {"bar": "missed, with an error in a change of 21% (23% among films), against a bar of 11% and 64% for predicting no change", "least_change_taken_as_resolved": "26%"}, "refractive index": {"bar": "missed, with an error in a change of 4.1% among films, against a bar of 3.5% and 19% for predicting no change", "least_change_taken_as_resolved": "7%"}, "dielectric constant κ": {"bar": "missed, with an error in a change of 37% (45% among films), against a bar of 15% and 90% for predicting no change", "least_change_taken_as_resolved": "57%"}, "mean bond length": {"bar": "missed, with an error in a change of 2.7% among films, against a bar of 2% and 22% for predicting no change", "least_change_taken_as_resolved": "4%"}, "mean coordination number": {"bar": "missed, with an error in a change of 13% (15% among films), against a bar of 10% and 69% for predicting no change", "least_change_taken_as_resolved": "17%"}}}, "atoms_in_the_cell": {"Ga": 3, "In": 13, "Mg": 4, "O": 54, "Zn": 26}, "density_g_per_cm3": 6.0, "youngs_modulus_gpa": 106.345, "mean_coordination": 4.674, "mean_bond_length_angstrom": 2.048, "formation_energy_ev_per_atom": -1.767, "static_dielectric_constant": 13.805, "refractive_index": 2.169, "bulk_modulus_gpa": 115.04, "shear_modulus_gpa": 39.506, "electronic_dielectric_constant": 4.371, "hse06_gap_between_levels_at_gamma_ev": 2.097, "failures": [], "structure_from_the_learned_potential": {"cubic_cell_side_angstrom": 10.671, "positions_angstrom": {"Ga": [[4.971, 8.079, 1.763], [0.443, 8.244, 2.042], [8.046, 10.609, 4.328]], "In": [[10.546, 6.925, 7.738], [2.564, 9.489, 7.452], [7.948, 7.889, 2.879], [7.17, 10.076, 0.612], [2.987, 5.914, 2.426], [6.715, 2.481, 9.349], [6.92, 5.127, 7.377], [9.83, 4.97, 2.061], [9.114, 10.588, 8.391], [6.592, 2.178, 5.99], [1.76, 7.016, 10.383], [5.773, 10.121, 7.23], [5.152, 7.436, 4.898]], "Mg": [[7.148, 4.741, 4.11], [4.011, 10.24, 10.13], [5.344, 0.033, 3.077], [9.425, 3.355, 7.192]], "O": [[6.278, 8.283, 6.518], [5.565, 3.771, 0.052], [5.042, 1.188, 9.698], [4.707, 8.937, 8.753], [7.839, 1.429, 0.183], [0.841, 9.018, 3.58], [10.339, 6.74, 9.78], [1.634, 8.824, 0.758], [6.701, 7.801, 0.878], [7.276, 0.869, 7.764], [2.945, 5.224, 4.46], [4.782, 2.832, 4.937], [4.004, 0.518, 6.885], [8.16, 3.494, 2.721], [3.433, 8.089, 5.974], [9.36, 8.499, 1.507], [2.818, 3.833, 2.178], [6.36, 0.306, 5.088], [3.449, 0.096, 3.635], [0.066, 4.705, 7.87], [2.502, 1.403, 0.881], [5.57, 3.216, 7.592], [8.416, 5.56, 0.563], [8.162, 3.875, 8.677], [5.032, 9.86, 1.121], [0.893, 6.392, 1.846], [1.356, 10.093, 5.928], [2.33, 10.589, 9.145], [5.88, 5.597, 5.543], [5.34, 1.878, 2.283], [6.06, 8.552, 3.378], [10.554, 4.239, 3.97], [9.172, 1.212, 4.943], [9.686, 8.925, 7.266], [1.727, 2.005, 4.685], [10.386, 0.54, 9.955], [5.63, 6.195, 8.772], [3.709, 7.714, 3.221], [2.001, 7.594, 8.344], [8.561, 6.076, 3.579], [10.669, 1.356, 2.312], [7.934, 3.75, 5.816], [0.423, 6.94, 5.699], [7.456, 0.104, 2.579], [10.265, 1.574, 7.434], [2.377, 2.734, 8.867], [5.673, 5.136, 2.764], [10.573, 3.654, 0.453], [3.23, 5.395, 7.159], [8.64, 6.27, 6.773], [8.694, 8.913, 4.626], [2.497, 5.066, 10.116], [7.85, 9.111, 9.536], [3.958, 6.861, 0.695]], "Zn": [[7.211, 2.058, 1.977], [3.494, 1.3, 5.169], [10.62, 8.871, 5.297], [1.884, 3.335, 0.404], [4.006, 7.061, 7.912], [6.749, 4.893, 1.202], [3.995, 2.004, 8.217], [9.656, 4.735, 9.72], [6.225, 7.874, 9.528], [9.726, 5.656, 5.12], [1.757, 3.763, 3.98], [4.637, 3.505, 3.06], [1.929, 4.495, 8.272], [4.283, 4.417, 5.9], [4.464, 5.268, 10.165], [1.322, 10.603, 0.203], [4.353, 2.098, 0.655], [1.863, 1.037, 2.787], [8.751, 7.472, 10.62], [8.13, 8.096, 6.376], [9.808, 1.807, 0.653], [9.695, 2.457, 3.565], [1.053, 1.424, 8.68], [2.63, 9.141, 4.241], [0.347, 1.054, 5.69], [2.242, 6.447, 5.765]]}}, "structure_relaxed_by_dft": {"cubic_cell_side_angstrom": 10.649, "positions_angstrom": {"Ga": [[4.924, 8.082, 1.749], [0.419, 8.253, 2.046], [8.022, 10.549, 4.313]], "In": [[10.537, 6.925, 7.712], [2.575, 9.467, 7.438], [7.893, 7.835, 2.85], [7.191, 10.047, 0.612], [2.963, 5.905, 2.421], [6.707, 2.483, 9.339], [6.918, 5.116, 7.365], [9.802, 4.953, 2.071], [9.102, 10.569, 8.371], [6.629, 2.156, 5.975], [1.764, 7.005, 10.356], [5.77, 10.077, 7.179], [5.131, 7.382, 4.856]], "Mg": [[7.128, 4.723, 4.101], [4.031, 10.216, 10.083], [5.332, 0.029, 3.063], [9.424, 3.355, 7.181]], "O": [[6.244, 8.225, 6.488], [5.557, 3.774, 0.057], [5.041, 1.192, 9.676], [4.701, 8.905, 8.724], [7.83, 1.427, 0.179], [0.823, 9.118, 3.544], [10.335, 6.717, 9.755], [1.616, 8.801, 0.747], [6.666, 7.763, 0.886], [7.264, 0.846, 7.748], [2.961, 5.212, 4.456], [4.816, 2.814, 4.919], [4.004, 0.504, 6.87], [8.132, 3.495, 2.73], [3.441, 8.074, 5.961], [9.308, 8.516, 1.499], [2.804, 3.831, 2.176], [6.334, 0.281, 5.082], [3.444, 0.094, 3.615], [0.077, 4.71, 7.814], [2.469, 1.418, 0.895], [5.587, 3.209, 7.565], [8.402, 5.572, 0.573], [8.163, 3.857, 8.664], [5.03, 9.856, 1.097], [0.865, 6.392, 1.874], [1.361, 10.065, 5.923], [2.339, 10.564, 9.13], [5.884, 5.567, 5.53], [5.322, 1.873, 2.274], [6.023, 8.547, 3.369], [10.531, 4.23, 3.98], [9.113, 1.192, 4.976], [9.667, 8.91, 7.24], [1.733, 2.001, 4.711], [10.363, 0.535, 9.942], [5.638, 6.165, 8.757], [3.663, 7.707, 3.208], [1.994, 7.579, 8.316], [8.539, 6.051, 3.575], [10.622, 1.372, 2.347], [7.951, 3.745, 5.796], [0.43, 6.942, 5.661], [7.43, 0.108, 2.569], [10.242, 1.578, 7.431], [2.391, 2.729, 8.847], [5.644, 5.167, 2.769], [10.539, 3.656, 0.46], [3.25, 5.377, 7.152], [8.631, 6.259, 6.782], [8.671, 8.851, 4.592], [2.472, 5.049, 10.101], [7.847, 9.069, 9.513], [3.922, 6.849, 0.675]], "Zn": [[7.192, 2.061, 1.971], [3.516, 1.296, 5.15], [10.589, 8.863, 5.27], [1.865, 3.326, 0.411], [4.034, 7.055, 7.871], [6.712, 4.938, 1.191], [4.005, 2.009, 8.181], [9.638, 4.737, 9.699], [6.215, 7.84, 9.519], [9.704, 5.642, 5.123], [1.756, 3.753, 3.991], [4.626, 3.502, 3.048], [1.928, 4.482, 8.249], [4.287, 4.38, 5.895], [4.436, 5.246, 10.124], [1.331, 10.585, 0.206], [4.325, 2.087, 0.65], [1.834, 1.016, 2.804], [8.753, 7.467, 10.578], [8.101, 8.073, 6.357], [9.788, 1.803, 0.672], [9.645, 2.461, 3.615], [1.062, 1.418, 8.669], [2.612, 9.131, 4.258], [0.34, 1.044, 5.686], [2.242, 6.425, 5.764]]}}, "run_times": ["r²SCAN response to a field in our DFT code, 4 runs (98 to 100 atoms): 27 to 28 s each on one H100."]}